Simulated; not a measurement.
{"formula": "BiCuOTe", "space_group": "P4/nmm", "property": "spin–orbit splittings at the band edges", "method": {"name": "r²SCAN with spin–orbit coupling", "program": "dft", "known_error": "In our tests on 11 semiconductors with no atom heavier than tellurium, r²SCAN's split-off energies were typically 5% under the measured ones (in Carrier and Wei, arXiv:cond-mat/0403409), while its gaps are usually too narrow, and its spin splittings have had only one test against measurement (Sakano et al., arXiv:1205.3005)."}, "notes": ["The bands, and so the gap, were made self-consistent with spin–orbit coupling, with no atom moved.", "The remaining notes are on the crystal's structure and ground state.", "r²SCAN puts Cu's and Ag's filled d levels too high, so such a compound's gap is typically 0.6 to 1.1 eV too narrow, and can close."], "values": {"r²SCAN_gap_without_the_coupling_eV": 0.06, "r²SCAN_gap_with_the_coupling_eV": 0.0}, "measured": ["Measured: band gap 0.4 eV (optical measurement).", "Measured: band gap 0.4 eV (approximate value)."], "structure": {"origin_choice": 2, "cell": {"a": 4.026, "c": 9.644}, "sites": [["Bi", "2c", 0.25, 0.25, 0.3741], ["Cu", "2a", 0.75, 0.25, 0], ["O", "2b", 0.75, 0.25, 0.5], ["Te", "2c", 0.25, 0.25, 0.8219]], "relaxed_in": "r²SCAN", "starting_structure": "a calculated one from the Materials Project"}, "ground_state": {"method": "r²SCAN", "program": "dft", "energy_above_hull_meV_per_atom": 24, "magnetic_order": "none"}, "notes_on_the_results": {"notes": ["With the coupling any gap is under 0.05 eV in this functional, so there are no band edges to tell of.", "HSE06 with the coupling keeps a gap, of 0.20 eV."]}, "run_times": {"this_property": ["r²SCAN+SOC single point with band energies (8 atoms, 192 k-points, with a search for the band edges): 61 s on 16 vCPUs (AMD EPYC)."]}}